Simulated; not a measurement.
{"formula": "Pb3Zr2TiO9", "space_group": "Cm", "property": "band gap under pressure", "method": {"name": "r²SCAN, from cells of slightly less and more volume with the shape and atoms relaxed, at 0 K", "program": "dft", "known_error": "In our tests of r²SCAN on nine mostly stiff crystals without moments, the gap's dE/d ln V was on average 1.0 eV from the measured one and its dE/dP 7 meV per GPa, though a soft crystal's error per GPa can be many times that."}, "notes": ["The slopes leave out spin–orbit coupling, which can change them.", "The remaining notes are on the crystal's structure and ground state.", "In a wide-gap oxide of Ti, V, Nb, Ta, Mo or W, the gap in r²SCAN is typically 0 to 15% below the measured edge of absorption, by our tests.", "With spin–orbit coupling a gap in r²SCAN is usually too narrow, so it needn't be nearer the real one than the gap without."], "caution": "Some of these results are doubtful; see the notes after them.", "structure": {"cell": {"a": 5.96, "b": 5.84, "c": 12.179, "beta": 90.65}, "sites": [["Pb", "2a", 0, 0, 0], ["Pb", "2a", 0.0036, 0, 0.3425], ["Pb", "2a", 0.0024, 0, 0.6864], ["Zr", "2a", 0.4472, 0, 0.1843], ["Zr", "2a", 0.4486, 0, 0.5276], ["Ti", "2a", 0.4715, 0, 0.8564], ["O", "2a", 0.3997, 0, 0.0159], ["O", "2a", 0.403, 0, 0.7053], ["O", "2a", 0.4046, 0, 0.3602], ["O", "4b", 0.1586, 0.2517, 0.8633], ["O", "4b", 0.1656, 0.2363, 0.1965], ["O", "4b", 0.1679, 0.2369, 0.5393]], "relaxed_in": "r²SCAN", "starting_structure": "a calculated one from the Materials Project"}, "values": {"gap_slope_with_pressure_meV_per_GPa": null, "gap_slope_with_log_volume_eV": null, "least_direct_gap_slope_with_log_volume_eV": null, "hydrostatic_bulk_modulus_GPa": 119}, "ground_state": {"method": "r²SCAN", "program": "dft", "energy_above_hull_meV_per_atom": 32, "band_gap_eV": 3.26, "band_gap_with_spin_orbit_eV": 3.06, "magnetic_order": "none"}, "notes_on_the_results": {"notes": ["With 2% less and more volume (steps of 0.02 in ln V), and the shape and atoms relaxed, the pressure changes by +2.52 and −2.23 GPa, which is a bulk modulus of 119 GPa. Each 1% of volume changes a by 0.51%, b by 0.29% and c by 0.21%, and the angles too.", "The r²SCAN gap changes by −45 meV when squeezed and by +35 meV when stretched. Those make no single slope. The squeezed side alone gives a dE/d ln V of 2.25 eV and the stretched side 1.76, and neither counts as a result.", "The least direct gap changes by −45 meV when squeezed and by +35 meV when stretched. Those make no single slope. The squeezed side alone gives a dE/d ln V of 2.25 eV and the stretched side 1.76, and neither counts as a result."]}, "run_times": {"this_property": ["r²SCAN relaxation in a fixed cell, 7 runs (15 atoms, 196 k-points): from 23 s (4 steps) to 56 s (8 steps) on 16 vCPUs (AMD EPYC), summing to 4.6 min.", "r²SCAN single point with band energies, 3 runs (15 atoms, 50 k-points, bands at 50 k-points): 21 to 22 s each on 4 vCPUs (AMD EPYC), summing to 65 s.", "Together these used 77 vCPU-minutes."]}}